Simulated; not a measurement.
{"formula": "Hf5Ru4Zn", "space_group": "P4/mmm", "property": "electric field gradients and quadrupole couplings", "method": {"name": "r²SCAN", "program": "dft", "known_error": "In our tests on 74 crystals, 83 quadrupole couplings of various elements lay typically 10% from the measured ones, and within 25% four times in five, though small ones can be far off."}, "notes": ["The gradients are for atoms at rest. Vzz is the tensor's principal value of largest size. A coupling is the size of eQVzz/h, for the isotope's tabulated quadrupole moment Q (Stone, IAEA, INDC(NDS)-0833, 2021). A site's number counts its element's sites in the structure's order.", "Spin–orbit coupling is left out, which can move the gradients at and beside Hf. In our tests it moved some heavy elements' by next to nothing, and Bi's in Bi₂Se₃ by over half."], "structure": {"cell": {"a": 3.233, "c": 16.283}, "sites": [["Hf", "1a", 0, 0, 0], ["Hf", "2g", 0, 0, 0.1983], ["Hf", "2g", 0, 0, 0.3965], ["Ru", "2h", 0.5, 0.5, 0.0992], ["Ru", "2h", 0.5, 0.5, 0.2984], ["Zn", "1d", 0.5, 0.5, 0.5]], "relaxed_in": "r²SCAN", "starting_structure": "a calculated one from the Alexandria database"}, "values": {"sites": {"Hf1": {"Vzz_1e21_V_per_m2": null}, "Hf2": {"Vzz_1e21_V_per_m2": null}, "Hf3": {"Vzz_1e21_V_per_m2": -0.54, "asymmetry": 0.0, "isotope": "177Hf", "quadrupole_coupling_size_MHz": 44.1, "highest_NQR_line_MHz": 9.44}, "Ru1": {"Vzz_1e21_V_per_m2": null}, "Ru2": {"Vzz_1e21_V_per_m2": -0.29, "asymmetry": 0.0, "isotope": "101Ru", "quadrupole_coupling_size_MHz": 3.27, "highest_NQR_line_MHz": 0.981}, "Zn": {"Vzz_1e21_V_per_m2": 3.37, "asymmetry": 0.0, "Vzz_axis": "along c", "isotope": "67Zn", "quadrupole_coupling_size_MHz": 9.94, "highest_NQR_line_MHz": 2.98}}}, "ground_state": {"method": "r²SCAN", "program": "dft", "energy_above_hull_meV_per_atom": 8, "magnetic_order": "none"}, "notes_on_the_results": {"notes": ["In 10²¹ V/m², Vzz comes out as −0.61 (asymmetry 0.00) at Hf1, −0.74 (asymmetry 0.00) at Hf2 and −0.1 (asymmetry 0.00) at Ru1. That isn't given as a value, since it changes much with the k-points.", "At Hf3 and Ru2, a coarser mesh of k-points may change the gradient by up to a quarter, or by 0.04 × 10²¹ V/m² where it is small."]}, "run_times": {"this_property": ["r²SCAN single point with electric field gradients, 2 runs (10 atoms): 16 s (1,176 k-points) and 22 s (2,352 k-points) on 16 vCPUs (AMD EPYC)."]}}